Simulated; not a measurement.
{"formula": "PdIr2F9", "space_group": "P321", "property": "magnetic ordering temperature, exchange couplings and magnons", "method": {"name": "r²SCAN linear response, with a classical Monte Carlo", "program": "The DFT code and UppASD 6.0.2"}, "notes": ["These values belong to the calculated collinear order, which may well not be the real one, and another order would have others.", "The spins are turned slightly, with all the electrons free to relax, and the energy is mapped on E = −Σ J e·e over pairs of unit vectors, so a positive J favours parallel spins.", "The Curie–Weiss temperature is much rougher than an ordering temperature, and can have the wrong sign where couplings compete.", "A coupling's neighbours are the number of such pairs that an atom of its first site has, on average.", "The values leave out spin–orbit coupling.", "The remaining notes are on the crystal's structure and ground state.", "Without a U, r²SCAN can turn an insulating oxide or halide with moments into a metal.", "The magnetic orders were compared without spin–orbit coupling, which is strong on Ir, and can change which is lowest.", "r²SCAN can give a metal moments that are too large, or that the real one lacks, and can choose the wrong order."], "caution": "Some of these results are doubtful; see the notes after them.", "structure": {"cell": {"a": 5.054, "c": 7.383}, "sites": [["Pd", "1a", 0, 0, 0], ["Ir", "2d", "1/3", "2/3", 0.3462], ["F", "3f", 0.6547, 0, 0.5], ["F", "6g", 0.0353, 0.3502, 0.1912]], "relaxed_in": "r²SCAN", "starting_structure": "a calculated one, made by putting other elements into a structure from the Materials Project or the Crystallography Open Database and relaxing it with the learned potential PET-OMat"}, "values": {"curie_temperature_K": 73, "mean_field_temperature_K": 175, "curie_weiss_temperature_K": 48, "model_keeps_the_order": true, "magnon_bandwidth_meV": 390, "spin_wave_stiffness_meV_Å2": 71, "exchange_stiffness_pJ_per_m": 0.53, "mean_spins_with_what_they_induce_μB": {"Pd": 1.82, "Ir": 0.59}, "chief_couplings": [{"pair": "Ir–Ir", "distance_Å": 3.7, "neighbours": 3, "J_meV": 17.3}, {"pair": "Ir–Ir", "distance_Å": 5.05, "neighbours": 6, "J_meV": -1.5}, {"pair": "Pd–Ir", "distance_Å": 3.88, "neighbours": 6, "J_meV": 4.8}, {"pair": "Pd–Ir", "distance_Å": 5.64, "neighbours": 6, "J_meV": -2.4}, {"pair": "Pd–Ir", "distance_Å": 6.37, "neighbours": 6, "J_meV": 0.33}, {"pair": "Pd–Pd", "distance_Å": 5.05, "neighbours": 6, "J_meV": -0.8}]}, "ground_state": {"method": "r²SCAN", "program": "dft", "energy_above_hull_meV_per_atom": 45, "magnetic_order": "ferromagnetic"}, "notes_on_the_results": {"notes": ["An oxide or a halide without a gap is often a false metal, whose couplings can be far from the real crystal's.", "In this calculation it is a metal.", "All of one atom's couplings add up to: Pd +10.9, Ir +50.0 meV. The model fades them out between 12 and 24 Å, and each sum is of the faded ones, though the chief couplings are given whole.", "In the model this order is stable against every small turn, so no spiral, canting or other order lies lower.", "Pairs with the small moments of Ir carry 96% of the couplings. Such moments change their size as they turn, which the model leaves out, so the temperatures are rough. Couplings that oppose this order cancel 36% of those that favour it. The Monte Carlo's figure is sensitive to errors in that share.", "The magnons are from linear spin-wave theory without anisotropy. Their stiffness is the geometric mean of three principal values that run from 43 to 92 meV Å². The higher magnons would be broadened by the electrons' spin flips.", "The response is on a k-mesh of 700 points, with a smearing of 0.1 eV.", "A metal's distant couplings converge slowly. In our test on 142 metals of up to 16 atoms, by the force theorem, a k-mesh 1.5 times as fine, with the couplings faded out by 36 Å, changed the mean-field temperature by a median 1%. It changed those stiffnesses and magnon speeds that we would give as values by a median 3%, and one in ten by over 14%, and it reversed the order's stability against small turns in 9 of the metals.", "The remaining notes are on the crystal's structure and ground state.", "The gap with spin–orbit coupling isn't given, since it didn't pass our checks.", "The Pd ions lie on a symmetry axis and, by a rough count from the net moment, may have their d level partly filled. Uniform strains that split it led to no clearly lower state, but no run started from a Jahn–Teller distortion that alternates from ion to ion. So r²SCAN could have missed a gap that needs such a distortion, or an order of the orbitals or charges.", "The ground state's Fermi level lies about 0.3 eV below a gap of about 0.6 eV, with 1 hole between them for every 12 atoms."]}, "run_times": {"this_property": ["r²SCAN single point (12 atoms, 108 k-points, spin-polarised, light settings): 18 s on 4 vCPUs (AMD EPYC).", "r²SCAN single point with exchange couplings (12 atoms, 700 k-points, spin-polarised): 6.4 min on 8 vCPUs (Intel Xeon).", "UppASD, classical Heisenberg Monte Carlo temperature scan with the model's ground state and spin waves (3 spins and 1,626 couplings per cell, supercells of some thousands of spins): 6.0 min on 2 vCPUs (AMD EPYC).", "Together these used 64 vCPU-minutes."]}}